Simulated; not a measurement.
{"material": "AlN/Al₀.₇₅Ga₀.₂₅N on Al₀.₈₁₂₅Ga₀.₁₈₇₅N(0001)", "family": "junctions of wurtzite nitrides and oxides", "design": {"substrate": "Al0.8125Ga0.1875N", "face": "0001", "first": "AlN", "second": "Al0.75Ga0.25N"}, "junction": "AlN/Al₀.₇₅Ga₀.₂₅N on Al₀.₈₁₂₅Ga₀.₁₈₇₅N(0001)", "substrate": "Al0.8125Ga0.1875N", "face": "0001", "method": "VASP. Each layer is strained to the substrate's lattice and relaxed in r²SCAN+rVV10. Its band edges are HSE06's, plus the shift that spin–orbit coupling gives the valence edge in r²SCAN. A superlattice of the two, relaxed in r²SCAN, lines them up. An alloy's conduction edge is the centre of its lowest unfolded valley.", "check_against_measurements": {"summary": "Against ten measured wurtzite junctions, all with GaN or ZnO as one side, changes in the barrier for holes were worse than predicting none. That comes from ScAlN on GaN, which missed a second-hand value (Jin et al., 2020, as quoted by Lonergan et al., 2026) by 0.79 eV. Our DFT code gives the same barrier within 0.01, and the cause is unchecked. Scandium was left out of these rules after that was seen. The other nine missed by 0.07 on average, where their measured barriers average only 0.11 and none is over 0.25, so they miss the bar too. Of four barriers for electrons, two came out at about half the measured value, and one at over twice it. Larger barriers are unchecked, and the gaps weren't scored.", "properties": {"barrier for electrons": {"bar": "missed, with only four measured junctions against the six needed, which were 0.18 eV off on barriers that average 0.33", "least_change_taken_as_resolved": "0.35 eV"}, "barrier for holes": {"bar": "missed, with an error in a change of 0.25 eV, or 0.09 without one junction with scandium, where predicting no change has 0.17 and the bar is half of that", "least_change_taken_as_resolved": "0.35 eV"}}, "failed": {"barrier for holes, counting one junction with scandium, which was then left out of the family": "an error in a change of 0.25 eV, against a bar of 0.09 and 0.17 for predicting no change"}}, "limits": "The atoms are at rest and the interfaces abrupt. Each layer is taken as coherent and uniform, whether or not it could be grown so. This method's gaps are mostly too small, by up to about 0.3 eV in cubic III–V compounds, 0.5 in cubic II–VI ones and 0.9 in ZnO, so it can close a narrow gap that is really open. On this polar face the layers' polarisation gives them fields. The barriers are the steps at the interfaces, without those. An alloy's small cell can split its top valence bands without any strain, which lifts its valence edge. The small cell also mixes the valleys, so the conduction edge can lie 0.3 eV above the cell's lowest level, and is then uncertain by about 0.1. The line-up is the mean over two cuts of the alloy's cell, of which the first is shown.", "definition": "A barrier is the step in energy that a carrier meets in passing from the first layer into the second, as the mean of the superlattice's two interfaces. For electrons it is the second layer's conduction edge less the first's, and for holes the first layer's valence edge less the second's.", "barriers_eV": {"HSE06": {"electrons": -0.45, "holes": -0.128}, "HSE06 with spin–orbit coupling": {"electrons": -0.45, "holes": -0.13}}, "alignment_as_calculated": "of type I, with both carriers in the second layer, though its smaller barrier is near enough to zero for the method's error to change the type", "fields_along_0001_in_the_superlattices_layers_MV_per_cm": [1.8, -2.0], "first_layer": {"material": "AlN", "cell": "four atoms", "unstrained_a_by_Vegards_law_A": 3.102, "mean_strain_in_plane_percent": 0.48, "strain_along_growth_axis_percent": -0.28, "mean_tensile_stress_in_plane_GPa": 2.3, "mean_bond_lengths_A": {"Al–N": 1.893}, "band_gap_eV": {"HSE06": 5.531, "HSE06 with spin–orbit coupling": 5.531}, "HSE06_valleys_above_conduction_edge_eV": {"Γ": [-0.0], "U": [0.74, 0.74, 0.74], "K": [0.81], "M": [1.56, 1.56, 1.56]}, "r2SCAN_splitting_of_top_two_valence_bands_eV": 0.286, "structure_before_relaxing": {"cell_A": [[3.117, 0.0, 0.0], [-1.558, 2.699, 0.0], [0.0, 0.0, 4.956]], "symbols": ["Al", "N", "Al", "N"], "positions_A": [[-0.0, 1.8, 1.239], [-0.0, 1.8, 3.097], [1.558, 0.9, 3.717], [1.558, 0.9, 0.619]]}, "structure_after_relaxing": {"cell_A": [[3.117, 0.0, 0.0], [-1.558, 2.699, 0.0], [0.0, 0.0, 4.956]], "symbols": ["Al", "N", "Al", "N"], "positions_A": [[0.0, 1.8, 1.219], [-0.0, 1.8, 3.118], [1.558, 0.9, 3.697], [1.558, 0.9, 0.639]]}}, "second_layer": {"material": "Al0.75Ga0.25N", "cell": "one special quasirandom structure of 32 atoms", "unstrained_a_by_Vegards_law_A": 3.122, "mean_strain_in_plane_percent": -0.16, "strain_along_growth_axis_percent": 0.22, "mean_tensile_stress_in_plane_GPa": -0.5, "mean_bond_lengths_A": {"Al–N": 1.89, "Ga–N": 1.941}, "band_gap_eV": {"HSE06": 4.953, "HSE06 with spin–orbit coupling": 4.951}, "HSE06_valleys_above_conduction_edge_eV": {"Γ": [0.0], "U": [1.09, 1.11, 1.09], "K": [1.37], "M": [1.92, 1.94, 1.92]}, "r2SCAN_splitting_of_top_two_valence_bands_by_strain_and_the_cells_low_symmetry_eV": 0.067, "structure_before_relaxing": {"cell_A": [[6.234, 0.0, 0.0], [-3.117, 5.399, 0.0], [0.0, 0.0, 10.056]], "symbols": ["Al", "N", "Al", "N", "Al", "N", "Ga", "N", "Al", "N", "Ga", "N", "Al", "N", "Al", "N", "Al", "N", "Al", "N", "Al", "N", "Ga", "N", "Al", "N", "Al", "N", "Ga", "N", "Al", "N"], "positions_A": [[-0.0, 1.8, 1.257], [-0.0, 1.8, 3.142], [1.558, 0.9, 3.771], [1.558, 0.9, 0.628], [-0.0, 1.8, 6.285], [-0.0, 1.8, 8.17], [1.558, 0.9, 8.799], [1.558, 0.9, 5.656], [-1.558, 4.499, 1.257], [-1.558, 4.499, 3.142], [-0.0, 3.599, 3.771], [-0.0, 3.599, 0.628], [-1.558, 4.499, 6.285], [-1.558, 4.499, 8.17], [-0.0, 3.599, 8.799], [-0.0, 3.599, 5.656], [3.117, 1.8, 1.257], [3.117, 1.8, 3.142], [4.676, 0.9, 3.771], [4.676, 0.9, 0.628], [3.117, 1.8, 6.285], [3.117, 1.8, 8.17], [4.676, 0.9, 8.799], [4.676, 0.9, 5.656], [1.558, 4.499, 1.257], [1.558, 4.499, 3.142], [3.117, 3.599, 3.771], [3.117, 3.599, 0.628], [1.558, 4.499, 6.285], [1.558, 4.499, 8.17], [3.117, 3.599, 8.799], [3.117, 3.599, 5.656]]}, "structure_after_relaxing": {"cell_A": [[6.234, 0.0, 0.0], [-3.117, 5.399, 0.0], [0.0, 0.0, 10.069]], "symbols": ["Al", "N", "Al", "N", "Al", "N", "Ga", "N", "Al", "N", "Ga", "N", "Al", "N", "Al", "N", "Al", "N", "Al", "N", "Al", "N", "Ga", "N", "Al", "N", "Al", "N", "Ga", "N", "Al", "N"], "positions_A": [[0.001, 1.802, 1.258], [0.003, 1.761, 3.146], [1.559, 0.897, 3.762], [1.561, 0.902, 0.69], [0.001, 1.794, 6.268], [-0.001, 1.837, 8.159], [1.561, 0.902, 8.803], [1.558, 0.895, 5.67], [-1.561, 4.496, 1.246], [-1.594, 4.519, 3.135], [-0.003, 3.6, 3.759], [-0.003, 3.597, 0.646], [-1.564, 4.5, 6.28], [-1.561, 4.461, 8.182], [-0.007, 3.597, 8.808], [-0.033, 3.582, 5.703], [3.115, 1.805, 1.269], [3.114, 1.8, 3.167], [4.675, 0.9, 3.75], [4.672, 0.905, 0.702], [3.117, 1.801, 6.253], [3.117, 1.841, 8.147], [4.672, 0.91, 8.817], [4.677, 0.935, 5.648], [1.561, 4.493, 1.242], [1.593, 4.515, 3.139], [3.119, 3.599, 3.753], [3.12, 3.593, 0.642], [1.566, 4.499, 6.287], [1.56, 4.463, 8.241], [3.123, 3.596, 8.81], [3.153, 3.583, 5.644]]}}, "superlattice_before_relaxing": {"cell_A": [[6.234, 0.0, 0.0], [-3.117, 5.399, 0.0], [0.0, 0.0, 29.972]], "symbols": ["Al", "N", "Al", "N", "Al", "N", "Al", "N", "Al", "N", "Al", "N", "Al", "N", "Al", "N", "Al", "N", "Al", "N", "Al", "N", "Al", "N", "Al", "N", "Al", "N", "Al", "N", "Al", "N", "Al", "N", "Al", "N", "Al", "N", "Al", "N", "Al", "N", "Al", "N", "Al", "N", "Al", "N", "Al", "N", "Al", "N", "Al", "N", "Ga", "N", "Al", "N", "Ga", "N", "Al", "N", "Al", "N", "Al", "N", "Al", "N", "Al", "N", "Ga", "N", "Al", "N", "Al", "N", "Ga", "N", "Al", "N", "Al", "N", "Al", "N", "Al", "N", "Ga", "N", "Al", "N", "Al", "N", "Al", "N", "Al", "N"], "positions_A": [[0.0, 1.8, 1.219], [0.0, 1.8, 3.118], [1.558, 0.9, 3.697], [1.558, 0.9, 0.639], [0.0, 1.8, 6.176], [0.0, 1.8, 8.074], [1.558, 0.9, 8.654], [1.558, 0.9, 5.596], [0.0, 1.8, 11.132], [0.0, 1.8, 13.03], [1.558, 0.9, 13.61], [1.558, 0.9, 10.552], [-1.558, 4.499, 1.219], [-1.558, 4.499, 3.118], [-0.0, 3.599, 3.697], [-0.0, 3.599, 0.639], [-1.558, 4.499, 6.176], [-1.558, 4.499, 8.074], [-0.0, 3.599, 8.654], [-0.0, 3.599, 5.596], [-1.558, 4.499, 11.132], [-1.558, 4.499, 13.03], [-0.0, 3.599, 13.61], [-0.0, 3.599, 10.552], [3.117, 1.8, 1.219], [3.117, 1.8, 3.118], [4.676, 0.9, 3.697], [4.676, 0.9, 0.639], [3.117, 1.8, 6.176], [3.117, 1.8, 8.074], [4.676, 0.9, 8.654], [4.676, 0.9, 5.596], [3.117, 1.8, 11.132], [3.117, 1.8, 13.03], [4.676, 0.9, 13.61], [4.676, 0.9, 10.552], [1.558, 4.499, 1.219], [1.558, 4.499, 3.118], [3.117, 3.599, 3.697], [3.117, 3.599, 0.639], [1.558, 4.499, 6.176], [1.558, 4.499, 8.074], [3.117, 3.599, 8.654], [3.117, 3.599, 5.596], [1.558, 4.499, 11.132], [1.558, 4.499, 13.03], [3.117, 3.599, 13.61], [3.117, 3.599, 10.552], [0.001, 1.802, 16.127], [0.003, 1.761, 18.015], [1.559, 0.897, 18.63], [1.561, 0.902, 15.559], [0.001, 1.794, 21.137], [-0.001, 1.837, 23.028], [1.561, 0.902, 23.672], [1.558, 0.895, 20.539], [-1.561, 4.496, 16.115], [-1.594, 4.519, 18.004], [-0.003, 3.6, 18.628], [-0.003, 3.597, 15.515], [-1.564, 4.5, 21.149], [-1.561, 4.461, 23.051], [-0.007, 3.597, 23.676], [-0.033, 3.582, 20.572], [3.115, 1.805, 16.138], [3.114, 1.8, 18.036], [4.675, 0.9, 18.619], [4.672, 0.905, 15.571], [3.117, 1.801, 21.122], [3.117, 1.841, 23.016], [4.672, 0.91, 23.686], [4.677, 0.935, 20.517], [1.561, 4.493, 16.111], [1.593, 4.515, 18.008], [3.119, 3.599, 18.622], [3.12, 3.593, 15.511], [1.566, 4.499, 21.156], [1.56, 4.463, 23.11], [3.123, 3.596, 23.679], [3.153, 3.583, 20.513], [0.001, 1.802, 26.196], [0.003, 1.761, 28.083], [1.559, 0.897, 28.699], [1.561, 0.902, 25.628], [-1.561, 4.496, 26.183], [-1.594, 4.519, 28.073], [-0.003, 3.6, 28.697], [-0.003, 3.597, 25.584], [3.115, 1.805, 26.207], [3.114, 1.8, 28.105], [4.675, 0.9, 28.688], [4.672, 0.905, 25.639], [1.561, 4.493, 26.18], [1.593, 4.515, 28.077], [3.119, 3.599, 28.691], [3.12, 3.593, 25.579]]}, "superlattice_after_relaxing": {"cell_A": [[6.234, 0.0, 0.0], [-3.117, 5.399, 0.0], [0.0, 0.0, 29.972]], "symbols": ["Al", "N", "Al", "N", "Al", "N", "Al", "N", "Al", "N", "Al", "N", "Al", "N", "Al", "N", "Al", "N", "Al", "N", "Al", "N", "Al", "N", "Al", "N", "Al", "N", "Al", "N", "Al", "N", "Al", "N", "Al", "N", "Al", "N", "Al", "N", "Al", "N", "Al", "N", "Al", "N", "Al", "N", "Al", "N", "Al", "N", "Al", "N", "Ga", "N", "Al", "N", "Ga", "N", "Al", "N", "Al", "N", "Al", "N", "Al", "N", "Al", "N", "Ga", "N", "Al", "N", "Al", "N", "Ga", "N", "Al", "N", "Al", "N", "Al", "N", "Al", "N", "Ga", "N", "Al", "N", "Al", "N", "Al", "N", "Al", "N"], "positions_A": [[-0.0, 1.791, 1.221], [-0.0, 1.795, 3.117], [1.559, 0.9, 3.703], [1.558, 0.898, 0.62], [0.0, 1.799, 6.183], [0.0, 1.799, 8.08], [1.558, 0.899, 8.666], [1.559, 0.899, 5.599], [-0.0, 1.799, 11.148], [-0.0, 1.799, 13.045], [1.56, 0.9, 13.626], [1.558, 0.899, 10.563], [-1.564, 4.502, 1.224], [-1.562, 4.5, 3.119], [0.0, 3.598, 3.697], [0.0, 3.599, 0.681], [-1.558, 4.498, 6.183], [-1.558, 4.498, 8.08], [0.0, 3.598, 8.667], [0.0, 3.598, 5.596], [-1.558, 4.498, 11.149], [-1.558, 4.498, 13.045], [0.0, 3.599, 13.633], [0.0, 3.598, 10.563], [3.117, 1.798, 1.208], [3.117, 1.799, 3.11], [4.675, 0.9, 3.703], [4.676, 0.898, 0.618], [3.117, 1.799, 6.186], [3.117, 1.799, 8.082], [4.676, 0.899, 8.666], [4.675, 0.899, 5.599], [3.117, 1.799, 11.146], [3.117, 1.799, 13.041], [4.674, 0.9, 13.628], [4.676, 0.899, 10.562], [1.565, 4.502, 1.224], [1.562, 4.5, 3.119], [3.117, 3.597, 3.703], [3.117, 3.6, 0.623], [1.558, 4.498, 6.183], [1.558, 4.498, 8.08], [3.117, 3.599, 8.666], [3.117, 3.597, 5.599], [1.558, 4.498, 11.149], [1.558, 4.499, 13.045], [3.117, 3.597, 13.629], [3.117, 3.599, 10.563], [0.001, 1.795, 16.108], [0.002, 1.758, 18.002], [1.559, 0.899, 18.618], [1.56, 0.901, 15.52], [0.001, 1.796, 21.127], [-0.0, 1.838, 23.023], [1.561, 0.903, 23.666], [1.558, 0.897, 20.532], [-1.562, 4.502, 16.106], [-1.594, 4.522, 17.998], [-0.004, 3.599, 18.613], [0.0, 3.599, 15.531], [-1.565, 4.501, 21.137], [-1.561, 4.462, 23.045], [-0.007, 3.598, 23.668], [-0.034, 3.583, 20.564], [3.116, 1.798, 16.115], [3.115, 1.798, 18.022], [4.675, 0.902, 18.609], [4.673, 0.9, 15.524], [3.117, 1.803, 21.112], [3.116, 1.843, 23.011], [4.672, 0.912, 23.678], [4.677, 0.937, 20.511], [1.561, 4.5, 16.11], [1.593, 4.519, 18.006], [3.12, 3.598, 18.606], [3.116, 3.596, 15.523], [1.566, 4.5, 21.144], [1.56, 4.464, 23.106], [3.123, 3.597, 23.671], [3.153, 3.583, 20.504], [0.0, 1.804, 26.192], [0.001, 1.763, 28.084], [1.559, 0.899, 28.689], [1.561, 0.903, 25.63], [-1.561, 4.495, 26.18], [-1.594, 4.517, 28.076], [0.001, 3.601, 28.698], [-0.003, 3.598, 25.581], [3.116, 1.807, 26.203], [3.116, 1.803, 28.106], [4.675, 0.898, 28.685], [4.672, 0.906, 25.637], [1.561, 4.494, 26.172], [1.594, 4.516, 28.072], [3.117, 3.6, 28.693], [3.12, 3.594, 25.576]]}, "run_times": ["r²SCAN+rVV10 relaxation of a strained layer in VASP, 2 runs (4 to 32 atoms): 79 to 856 s each on 16 vCPUs (AMD EPYC, Intel Xeon).", "r²SCAN and HSE06 levels of a strained layer in VASP, 2 runs (4 to 32 atoms): 89 to 1,000 s each on 16 vCPUs (AMD EPYC).", "r²SCAN levels of a strained layer, without and with spin–orbit coupling, in VASP, 2 runs (4 to 32 atoms): 29 to 715 s each on 16 vCPUs (AMD EPYC).", "r²SCAN relaxation of the superlattice in VASP, 2 runs (96 atoms): 763 to 1,300 s each on 60 vCPUs (AMD EPYC, Intel Xeon)."]}